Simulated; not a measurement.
{"formula": "TiNi3", "space_group": "P6_3/mmc", "property": "relaxed structure and formation energy", "method": {"name": "r²SCAN", "program": "dft", "known_error": "On alloys and other crystals with few anions or none in our tests, it missed measured formation enthalpies by 0.05 eV per atom and volumes by 1.5% on average. Its competing phases and elements may have used any of our builds. Put on one zero, their energies agreed within 0.13 meV per atom in nine of ten, but about one magnetic run in fifty ended in another state."}, "notes": ["A learned potential took the relaxation's first steps, and DFT finished it. No distortion of lower symmetry was looked for, except any that an order of spins or orbitals brings, so the crystal may be unstable against one.", "The hull is built from a list of measured and predicted phases of these elements, in the same method. Most of those were relaxed by a learned potential and then loosely by DFT, which in a few left the potential's cell as it was.", "In our tests the cohesive energies of 22 transition metals missed by 0.4 eV per atom on average, and a compound carries its elements' errors in proportion.", "The states at the Fermi level are averaged over about 0.1 eV.", "A crystal with this formula and space group has been made, but this one began from another, predicted structure, and needn't have the same arrangement of atoms.", "The formation energy is relative to ω-Ti (lower in r²SCAN than its usual form) and ferromagnetic fcc Ni."], "structure": {"cell": {"a": 5.054, "c": 4.121}, "sites": [["Ti", "2c", "1/3", "2/3", 0.25], ["Ni", "6h", 0.8383, 0.6766, 0.25]], "relaxed_in": "r²SCAN", "before_relaxation": {"source": "a calculated one from the Alexandria database", "space_group": "P6_3/mmc", "cell": {"a": 5.105, "c": 4.17}, "sites": [["Ti", "2c", "1/3", "2/3", 0.25], ["Ni", "6h", 0.8377, 0.6754, 0.25]]}}, "values": {"formation_energy_eV_per_atom": -0.45, "energy_above_hull_meV_per_atom": 15, "cohesive_energy_eV_per_atom": 5.11, "band_gap_eV": 0.0, "states_at_fermi_level_per_eV_per_atom": 0.28, "unenhanced_sommerfeld_coefficient_mJ_per_K2_per_mol_of_atoms": 0.65, "density_g_per_cm3": 8.16, "volume_Å3_per_atom": 11.39, "magnetic_order": "none", "dimensions_of_bonding": 3, "is_polar": false, "nearest_neighbours_Å": {"Ni–Ni": 2.45, "Ti–Ni": 2.53}, "neighbours": {"Ti": "12 Ni (6 at 2.53 and 6 at 2.55 Å) [anticuboctahedron]", "Ni": "8 Ni (2 at 2.45, 4 at 2.50 and 2 at 2.60 Å) and 4 Ti (2 at 2.53 and 2 at 2.55 Å) [anticuboctahedron]"}, "shortest_distances_of_other_pairs_Å": {"Ti–Ti": 3.57}, "lowest_mixture_of_other_formulas": [{"formula": "Ti8Ni21", "space_group": "P-1", "share_of_atoms": 0.707, "formation_energy_eV_per_atom": -0.392, "structure_is_by_analogy": true}, {"formula": "Ti3Ni13", "space_group": "P-6m2", "share_of_atoms": 0.293, "formation_energy_eV_per_atom": -0.307, "structure_is_from": "Alexandria"}], "energy_above_that_mixture_meV_per_atom": -83}, "measured": ["Measured on Ni3Ti (hexagonal, P63/mmc): formation enthalpy -0.363 eV/atom (298 K).", "Measured on TiNi3 (DO24, P63/mmc): formation enthalpy -140 kJ/mol."], "notes_on_the_results": {"notes": ["The crystal lies 15 meV per atom above another structure of this formula, a measured one (COD 1010452) in space group P6_3/mmc too but with its atoms arranged differently. That structure has a formation energy of −0.465 eV per atom and 11.4 Å³ per atom, and is listed with 16 atoms in its primitive cell. On its own mesh of k-points, that structure's gap is zero in r²SCAN.", "The relaxed crystal is itself among the listed phases.", "No lower state came from starting with parallel spins.", "Its electrons could fill whole bands, but these overlap the next by at least 0.79 eV."]}, "run_times": {"relaxation_and_ground_state": ["The learned potential PET-OMat, first guess at the structure, which DFT may not use (8 atoms): 7 s on 4 vCPUs (AMD EPYC).", "r²SCAN single point, 5 runs (8 atoms): from 8 s (441 k-points, light settings) to 14 s (1,200 k-points) on 4 vCPUs (AMD EPYC), summing to 54 s.", "r²SCAN relaxation (8 atoms, 576 k-points, 5 steps): 15 s on 4 vCPUs (AMD EPYC).", "r²SCAN single point with band energies (8 atoms, 640 k-points, bands at 209 k-points): 18 s on 4 vCPUs (AMD EPYC).", "Together these used 6.3 vCPU-minutes."]}}